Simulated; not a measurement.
{"formula": "Y2Zr2N3", "space_group": "C2/m", "property": "orbital make-up of the electronic states", "method": {"name": "r²SCAN, with Löwdin's projections of the states", "program": "our DFT code", "known_error": "In our tests on 61 crystals, our DFT code and VASP agreed within 0.05 eV on a centre and 1 point on a share nine times in ten, but another choice of orbitals often changes a share by 10 to 60% of itself, and typically moves a centre by 0.1 eV, or by 0.3 for an early metal's d and 0.7 for a metal's p."}, "notes": ["Our DFT code projects the states on free atoms' orbitals, made orthogonal by Löwdin's method, and our own script averages over energy, so counts and shares are approximate.", "A shell's centre is the mean energy of the middle 80% of its filled states, over all its element's atoms, and its marks are the means around their 10% and 90% points. Its count includes its share of the bonds, so a formally empty shell has one too.", "What a shell has below the lowest energy that is counted, as in the 2s bands of N, O and F, is left out, so its count can be short.", "Energies are from the Fermi level, and states are counted down to −12 eV. A shell may have gaps between its marks, so its centre is a mean and needn't be a level. Weight in a distant band can pull a mark far out, and the centre too.", "Densities of states are of both spins, and are converged to about 5%, except beside narrow peaks and in dips. Those at the Fermi level are averaged over about 0.1 eV, so beside a steep edge they take in its tail.", "The rest of the states lies in shells that aren't named, such as most elements' outer s, or in no orbital, as between the atoms. Most metals' empty p shells aren't projected on, so their neighbours' counts and shares take in part of that weight.", "The d shell of Y is wide enough to take in part of the neighbours' states, so its weight in the filled states and at the Fermi level can be too high."], "structure": {"cell": {"a": 11.471, "b": 3.399, "c": 5.756, "beta": 105.05}, "sites": [["Y", "4i", 0.3799, 0, 0.1436], ["Zr", "4i", 0.1407, 0, 0.3518], ["N", "2a", 0, 0, 0], ["N", "4i", 0.2511, 0, 0.742]], "relaxed_in": "r²SCAN", "starting_structure": "a calculated one from the Alexandria database"}, "values": {"filled_shells": {"Y 4d": {"electrons_per_atom": 1.8, "centre_eV": -2.71, "lower_mark_eV": -5.2, "upper_mark_eV": -0.4}, "Zr 4d": {"electrons_per_atom": 2.5, "centre_eV": -2.81, "lower_mark_eV": -5.3, "upper_mark_eV": -0.3}, "N 2p": {"electrons_per_atom": 4.1, "centre_eV": -4.24, "lower_mark_eV": -5.4, "upper_mark_eV": -3.2}}, "states_at_the_fermi_level_per_eV_per_atom": 0.33, "mean_states_per_eV_per_atom_in_ranges_from_the_fermi_level": {"−1.5 to 0 eV": 0.43, "−0.3 to 0 eV": 0.37, "0 to 0.3 eV": 0.33, "0 to 1.5 eV": 0.39}, "shares_at_the_fermi_level_percent": {"Zr 4d": 56, "Y 4d": 32, "N 2p": 7, "the rest": 5}, "states_at_the_fermi_level_per_eV_per_atom_of_its_element": {"Y 4d": 0.37, "Zr 4d": 0.65, "N 2p": 0.057}}, "ground_state": {"method": "r²SCAN", "program": "our DFT code", "energy_above_hull_meV_per_atom": 42, "magnetic_order": "none"}, "notes_on_the_results": {"notes": ["Within 1.5 eV of the Fermi level the density of states, per eV and atom and averaged over about 0.1 eV, is highest (0.56) at −0.75 eV. Within 1.5 eV of the Fermi level it is lowest (0.30) at the lower end of that range."]}, "run_times": {"this_property": ["Our DFT code, r²SCAN single point with density of states (7 atoms, 847 k-points, 4,800-point k-mesh for the density of states): 30 s on 16 vCPUs (AMD EPYC)."]}}